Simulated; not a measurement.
{"formula": "NdMoO4Br", "space_group": "P-1", "property": "point defect", "of": {"defect": "Mg on Nd's site", "site": ["Nd", "2i", 0.1428, 0.1256, 0.731]}, "method": {"name": "r²SCAN supercell at one k-point, searched from several starting structures in PBEsol, corrected for its size, and set against HSE06's band edges", "program": "VASP 6.6.1, with our DFT code for the band edges and the permittivity, and pydefect 0.10.1 for the correction", "known_error": "Twenty-four acceptors' levels were 0.26 eV from measured ones on average, and mostly too deep, and localised holes were up to 0.8 eV too deep; formation energies were 0.5 eV off for Schottky and Frenkel pairs, nearly all in halides, and a like calculation of neutral oxygen vacancies was 0.8 eV off."}, "notes": ["Charges from +1 to −1 were calculated, in a supercell of 56 atoms whose images lie 10.0 Å apart. There, at one mean-value k-point, away from Γ, VASP relaxed eleven defect structures with PBEsol, and then, with r²SCAN, the best at each charge that the defect held. A relaxation stops, often at its first step in the second functional, once it is predicted to gain under 4 meV more in the first or 8 meV in the second, and that gain is counted. One that runs out of steps may have up to 50 meV left. The size correction (after Kumagai and Oba) uses a static permittivity of 8.5 to 10.4 by axis. Of two sites it is on the one that is lowest at a charge of −1, by 0.08 eV in PBEsol. Its other charges were started only there, and on another site its levels may differ.", "Aligned by the mean electrostatic potential, HSE06's valence-band top lies 0.41 eV below r²SCAN's, and its conduction-band bottom 0.33 eV above r²SCAN's, whose gap is 2.32 eV with the supercell's settings. The 4f electrons of Nd are held in the core, so any band edge, level or trapping that they would bring is left out. Unless it is said below, a deep level stays put while those edges move, so its depth changes by that edge's shift.", "The competing phases have Nd only as trivalent, so a real phase with another valence could raise the defect's least cost.", "Br₂ and O₂ are taken as no richer than at 1000 K and 1 bar, and all else is at 0 K.", "Only the nearest neighbours are listed, so longer bonds may be left out. In such a compound of Mo, HSE06's gap may be too wide as well as too narrow, and the levels' depths err with it. The edges' error also passes into the formation energies of charged states, and of those with a shallow or localised carrier.", "The remaining notes are on the crystal's structure and ground state.", "Nd is calculated as trivalent, with its 4f electrons held in the core, so their moment and levels are left out. Its PAW file is pslibrary's, regenerated with an added f projector that was set by agreement with VASP.", "The gap in r²SCAN is usually too narrow, but the 4f levels that are left out, above all Pr's and Tb's, can really lie inside a wide gap, and make the real one narrower still."], "caution": "Some of these results are doubtful; see the notes after them.", "values": {"host_band_gap_eV": 3.06, "stable_charges": [0, -1], "further_charges_may_be_stable": true, "transition_levels": [{"charges": "0/-1", "above_valence_band_eV": 1.5, "below_conduction_band_eV": 1.57, "kind": "hole localised at the defect"}], "formation_energy_with_fermi_level_at_valence_band_top_eV": {"+1": 2.13, "0": 2.03, "-1": 3.53}, "formation_energy_with_fermi_level_in_mid_gap_eV": 2.0, "growth_for_these_energies": {"favours_the_defect": "most", "chemical_potentials_from_elements_at_0_K_eV": {"Mg": -3.74, "Nd": -5.91}, "in_equilibrium_with": ["Br₂ gas at 1000 K and 1 bar", "solid Nd₂Mo₃O₁₂ from the Materials Project", "solid NdOBr from the Materials Project", "solid Mg₂Mo₃O₈ from our own calculations"]}, "unpaired_electrons_outside_4f_shells": {"0": 1, "-1": 0}, "capture_of_a_carrier": {"charge_before": 0, "captures": "electron", "zero_phonon_line_eV": 1.57, "relaxation_energy_eV": 1.16, "mean_phonon_energy_meV": 26, "huang_rhys_factor": 43.6, "classical_barrier_to_nonradiative_capture_eV": 0.04, "emission_peak_if_radiative_eV": null, "emission_width_at_300_K_eV": null}}, "structure": {"cell": {"a": 6.975, "b": 7.435, "c": 11.295, "alpha": 106.49, "beta": 106.85, "gamma": 92.25}, "sites": [["Nd", "2i", 0.1032, 0.3577, 0.2319], ["Nd", "2i", 0.1428, 0.1256, 0.731], ["Mo", "2i", 0.2343, 0.8191, 0.1341], ["Mo", "2i", 0.2745, 0.5895, 0.6314], ["O", "2i", 0.109, 0.021, 0.1794], ["O", "2i", 0.1246, 0.6628, 0.1994], ["O", "2i", 0.1635, 0.7932, 0.6972], ["O", "2i", 0.1761, 0.7326, 0.9652], ["O", "2i", 0.1815, 0.509, 0.4612], ["O", "2i", 0.19, 0.4295, 0.7025], ["O", "2i", 0.4629, 0.3683, 0.3218], ["O", "2i", 0.4957, 0.8685, 0.2066], ["Br", "2i", 0.2449, 0.0338, 0.4827], ["Br", "2i", 0.3056, 0.288, 0.0196]], "relaxed_in": "r²SCAN", "starting_structure": "a calculated one from the Materials Project"}, "ground_state": {"method": "r²SCAN", "program": "our DFT code", "energy_above_hull_meV_per_atom": 0, "magnetic_order_without_4f_moments": "none"}, "notes_on_the_results": {"notes": ["At the level (0/−1) the hole is localised on a pair of Br that were 3.48 Å apart. Its energy is taken from the orbital that it empties, in the distorted cell with that orbital filled, since r²SCAN would spread it out, and moves with the valence-band top from r²SCAN to HSE06. It isn't known whether the defect can turn positive, since no starting structure put a second hole into the first one's distortion.", "At a charge of −1, it has 3 O at 2.04 to 2.19 Å and 3 Br at 2.65 to 3.02 Å, where Nd had 5 O at 2.39 to 2.64 Å and 3 Br at 2.98 Å (of which 2 O are now 3.34 to 3.50 Å away), and lies 0.6 Å off the site. At a charge of 0 the defect has the localised hole. It is shared by two Br, which close from 3.48 to 2.95 Å and hold 46% of its orbital each.", "At a charge of +1 it or the atoms near it can rearrange, but the best such structure that was found misses being stable by 0.10 eV where it comes nearest: it has 3 O at 1.97 to 2.30 Å and 2 Br at 2.55 to 2.67 Å, where Nd had 5 O at 2.39 to 2.64 Å and 3 Br at 2.98 Å (of which 2 O are now 2.89 to 3.21 Å away and 1 Br is now 3.35 Å away), and lies 0.6 Å off the site, and one Br atom has moved 1.7 Å off its site, and two Br have formed a bond of 2.49 Å.", "At a charge of 0 the defect can capture an electron from the conduction-band bottom, which frees 1.57 eV. The atoms then move, by 6.1 amu^½ Å in mass-weighted distance, and give 1.16 eV to phonons, so the emission peaks at 0.41 eV. Of that relaxation, 0.29 eV is the correction for the cell's size, mostly for the ions' polarisation beyond it. The motion and its forces are only those within the cell. By the forces that set off that motion, the phonons' mean energy is 26 meV, and so the Huang–Rhys factor is 44. That makes the band 0.41 eV wide at half its height in the cold, and 0.60 eV at 300 K. The two states' parabolas cross 0.04 eV up, which is the classical barrier to capture without light. Any error in HSE06's gap passes into these energies. Stiff modes rule the phonons' mean energy, so the Huang–Rhys factor is a lower bound. By these energies so much of what the capture frees goes to phonons that it would hardly give light, so its peak and width are only for information. The electron is taken from its band's edge, though by this method it first traps itself in this crystal, by 0.67 eV, which would lower the zero-phonon line by as much. In our tests in GaN, this method's emission peaks were 0.15 to 0.9 eV too low.", "By this method a hole also traps itself in the perfect crystal, by 0.77 eV, so no more than the rest of its depth binds it to the defect.", "Another form of this crystal is 2 meV per atom lower, so this one may be unstable to a distortion that this supercell can't hold."]}, "run_times": {"this_property": ["Our DFT code, r²SCAN single point (28 atoms, 24 k-points): 8 s on 16 vCPUs (AMD EPYC).", "Our DFT code, HSE06 single point with band energies (28 atoms, 24 k-points, bands at 3 k-points): 5.3 min on 32 vCPUs (Intel Xeon).", "Our DFT code, r²SCAN single point with band energies (28 atoms, 48 k-points, bands at 4 k-points): 14 s on 16 vCPUs (AMD EPYC).", "Our DFT code, r²SCAN DFPT Γ-point phonons, permittivity and Born charges with their ground state (28 atoms, 36 k-points, 144-point k-mesh for the field's response in a reduced basis): 98 min on 16 vCPUs (AMD EPYC).", "pydefect, finite-size charge corrections, 18 runs: 2 to 3 s each on 4 vCPUs, summing to 38 s.", "Its runs, timed or not, include those on the perfect crystal, and any on an element, but not those behind its hull of competing phases."]}}